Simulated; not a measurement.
{"formula": "Ac2GeAt2", "space_group": "R-3m", "property": "relaxed structure and formation energy", "method": {"name": "r²SCAN+rVV10", "program": "our DFT code", "known_error": "On layered crystals in our tests, it missed measured formation enthalpies by 0.08 eV per atom and volumes by 1.9% on average."}, "notes": ["A learned potential took the relaxation's first steps, and DFT finished it. No distortion of lower symmetry was looked for, except any that an order of spins or orbitals brings, so the crystal may be unstable against one.", "The values with spin–orbit coupling rest on a further run, with no atom moved. All the others leave it out. In our tests on six compounds, our DFT code and VASP differed by 0.01 eV per atom on average in the coupling's effect on the formation energy.", "The hull is built from a list of measured and predicted phases of these elements, in the same method. Most of those were relaxed by a learned potential and then loosely by DFT, which in a few left the potential's cell as it was.", "Nearly all the compounds of At from which the hull is built are copies of like elements' compounds, so a missing competing phase is likelier than usual.", "Spin–orbit coupling, left out unless a result names it, is strong in At. In our r²SCAN tests it raised four astatides' formation energies by 0.2 eV per At atom, lowered KAtF₄'s by as much, and narrowed the astatides' gaps by up to 0.9 eV.", "With spin–orbit coupling a gap in r²SCAN+rVV10 is usually too narrow, so it needn't be nearer the real one than the gap without."], "caution": "Some of these results are doubtful; see the notes after them.", "values": {"formation_energy_eV_per_atom": -1.316, "energy_above_hull_meV_per_atom": 0, "band_gap_eV": 0.66, "gap_is_direct": true, "least_direct_gap_eV": 0.66, "density_g_per_cm3": 7.38, "volume_Å3_per_atom": 42.62, "magnetic_order": "none", "formation_energy_with_spin_orbit_eV_per_atom": -1.238, "band_gap_with_spin_orbit_eV": 0.53, "least_direct_gap_with_spin_orbit_eV": 0.53, "dimensions_of_bonding": 2, "is_polar": false, "nearest_neighbours_Å": {"Ac–Ge": 3.2, "Ac–At": 3.51}, "neighbours": {"Ac": "3 Ge at 3.20 Å and 3 At at 3.51 Å", "Ge": "6 Ac at 3.20 Å [octahedron, angles 86 to 94°]", "At": "3 Ac at 3.51 Å"}, "lowest_mixture_of_other_formulas": [{"formula": "Ac6Ge3At5", "space_group": "C2/m", "share_of_atoms": 0.81, "formation_energy_eV_per_atom": -1.267, "structure_is_by_analogy": true}, {"formula": "AcAt3", "space_group": "Cmcm", "share_of_atoms": 0.147, "formation_energy_eV_per_atom": -1.55, "structure_is_by_analogy": true}, {"formula": "Ac3Ge5", "space_group": "Fdd2", "share_of_atoms": 0.042, "formation_energy_eV_per_atom": -0.799, "structure_is_by_analogy": true}], "energy_above_that_mixture_meV_per_atom": -28}, "structure": {"cell": {"a": 4.665, "c": 33.914}, "sites": [["Ac", "6c", 0, 0, 0.3841], ["Ge", "3a", 0, 0, 0], ["At", "6c", 0, 0, 0.2162]], "relaxed_in": "r²SCAN+rVV10", "before_relaxation": {"source": "a guess, made by putting other elements into another crystal's structure, with its cell estimated from like compounds, by learned potentials and a fit to DFT's volumes", "space_group": "R-3m", "cell": {"a": 4.754, "c": 34.953}, "sites": [["Ac", "6c", 0, 0, 0.3818], ["Ge", "3a", 0, 0, 0], ["At", "6c", 0, 0, 0.2183]]}}, "notes_on_the_results": {"notes": ["With a gap as narrow as this crystal's, r²SCAN+rVV10 can put the wrong valley lowest, as it does in Ge.", "The strongest bonds, judged by their lengths, form layers, and the shortest contact between those is At–At at 4.31 Å.", "The formation energy is relative to fcc Ac, diamond Ge and solid At₂ (a calculated form, as the solid has never been made).", "Another structure of this formula, one built by analogy with a form of La₂GeI₂, in space group P-3m1, lies 1 meV per atom above the crystal, which counts as a tie, and has nearly the same volume.", "The relaxed crystal is itself among the listed phases, one built by analogy with a form of La₂GeI₂.", "Astatine and actinium have no stable isotopes, so this crystal is radioactive.", "No moments survive from a start with parallel spins.", "The band gap is direct, at the zone-boundary point k = (0.5, 0, 0.5). The conduction bands are as low at the zone-boundary point k = (0, 0.5, 1), to within 0.01 eV. Here k is in the reciprocal axes of the conventional cell.", "Spin–orbit coupling changes the gap by at most a third, and on average narrows the direct gaps by under a third of the least one, so the bands are taken not to be inverted by it.", "At its size, the gap in r²SCAN+rVV10 is typically 20 to 40% too narrow, by our tests, and can be under half the real one."]}, "run_times": {"relaxation_and_ground_state": ["The learned potential PET-MAD, first guess at the structure, which DFT may not use (5 atoms): 23 s on 4 vCPUs (AMD EPYC).", "Our DFT code, r²SCAN+rVV10 single point, 3 runs (5 atoms): from 15 s (64 k-points) to 45 s (256 k-points) on 4 vCPUs, summing to 88 s.", "Our DFT code, r²SCAN+rVV10 relaxation (5 atoms, 100 k-points, 20 steps): 7.1 min on 4 vCPUs (Intel Xeon).", "Our DFT code, r²SCAN+rVV10 relaxation (5 atoms, 242 k-points, 4 steps): 24 s on 16 vCPUs (AMD EPYC).", "Our DFT code, r²SCAN+rVV10 single point with band energies, 2 runs (5 atoms, 121 k-points): 22 s (bands at 33 k-points) and 28 s (bands at 89 k-points) on 4 vCPUs (AMD EPYC).", "Our DFT code, r²SCAN+rVV10+SOC single point with band energies (5 atoms, 64 k-points, bands at 8 k-points): 52 s on 4 vCPUs (AMD EPYC).", "Our DFT code, r²SCAN+rVV10+SOC single point with band energies (5 atoms, 64 k-points, with a search for the band edges over many further k-points): 95 s on 16 vCPUs (AMD EPYC).", "Together these used 74 vCPU-minutes."]}}